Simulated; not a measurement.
{"formula": "Er(NO3)3", "space_group": "P2_1/c", "property": "refractive index and optical absorption", "method": {"name": "r²SCAN+rVV10 by independent particles, moved to HSE06's gap, without excitons, local fields, phonons or spin–orbit coupling", "program": "our DFT code", "known_error": "We have no test with 4f electrons held in the core, and in our tests on 54 other crystals with direct gaps over 1.2 eV, it missed the refractive index measured below the gap by 3% on average."}, "notes": ["Local fields would lower the index and the absorption most for light polarised perpendicular to its layers. In our tests on four layered semiconductors, that index less the one within the layers was 0.2 to 0.6 too high, so a large birefringence may be half the real one, and a small one many times too small or of the wrong sign. The 4f electrons of Er are held in the core, so every transition from or to them is missing, and the real crystal can absorb light below these onsets.", "The nitrate ion also absorbs light near 4.1 eV, by an excitation within the ion, which a band gap leaves out (in water at 303 nm: Holliman et al., 2017, Sci. Rep. 7, 11105).", "The remaining notes are on the crystal's structure and ground state.", "Er is calculated as trivalent, with its 4f electrons held in the core, so their moment and levels are left out. Its PAW file is pslibrary's, regenerated with an added f projector that was set by agreement with VASP.", "The gap in r²SCAN+rVV10 is usually too narrow, but the 4f levels that are left out, above all Pr's and Tb's, can really lie inside a wide gap, and make the real one narrower still."], "values": {"refractive_index_at_long_wavelengths": 1.7, "electronic_permittivity": 2.9, "refractive_index_at_589_nm": 1.73, "refractive_index_at_589_nm_by_polarisation": {"along b": 1.68, "at 36° from a": 1.69, "at 39° from c": 1.81}, "birefringence_at_long_wavelengths": 0.126, "birefringence_at_589_nm": 0.134, "abbe_number": 39, "onset_of_direct_absorption_at_1_per_μm_eV": 5.52, "onset_above_band_gap_eV": 0.17, "onset_of_direct_absorption_at_10_per_μm_eV": 6.15, "direct_absorption_at_589_nm_per_μm": 0, "efficiency_of_an_ideal_solar_cell_0.5_μm_thick_by_direct_absorption_percent": 0.0}, "structure": {"cell": {"a": 10.832, "b": 6.034, "c": 9.461, "beta": 92.92}, "sites": [["Er", "4e", 0.2368, 0.1787, 0.211], ["N", "4e", 0.0089, 0.1117, 0.6728], ["N", "4e", 0.2881, 0.7301, 0.1957], ["N", "4e", 0.3841, 0.2153, 0.9698], ["O", "4e", 0.0489, 0.2394, 0.5812], ["O", "4e", 0.0798, 0.0686, 0.779], ["O", "4e", 0.0965, 0.5331, 0.8413], ["O", "4e", 0.2206, 0.6768, 0.6012], ["O", "4e", 0.2648, 0.2328, 0.9553], ["O", "4e", 0.3136, 0.5302, 0.1882], ["O", "4e", 0.3307, 0.6548, 0.7966], ["O", "4e", 0.4265, 0.1533, 0.0875], ["O", "4e", 0.445, 0.2384, 0.369]], "relaxed_in": "r²SCAN+rVV10", "starting_structure": "a calculated one from the Materials Project"}, "ground_state": {"method": "r²SCAN+rVV10", "program": "our DFT code", "energy_above_hull_meV_per_atom": 0, "magnetic_order_without_4f_moments": "none"}, "notes_on_the_results": {"notes": ["Every transition is moved up by 1.46 eV, which makes the least direct gap 5.35 eV, as in HSE06. That is also its band gap.", "The transition across r²SCAN+rVV10's least direct gap, at Γ, is forbidden or nearly so: its Kane energy 2|p|²/m is under 0.01 eV. The first transition at that point whose mean Kane energy is 1 eV or more lies 1.08 eV higher.", "Some polarisation reaches 1 per μm at 5.47 eV, and at 5.66 eV all of them do, a spread of 0.19 eV. The first polarisation lies at 3° from c and the last at 26° from a, 59° apart.", "Up to 12 eV, the mean ε₂, smoothed by 0.1 eV, has peaks of 7.1 at 7.0 eV and 1.7 at 9.8 eV.", "The onsets share the error of HSE06's gap. In our tests on crystals other than halides to which it gave 4 to 6 eV, HSE06 missed 14 measured band gaps by 0.4 eV on average, nearly always too narrow, and 28 edges of absorption by as much, either way."]}, "run_times": {"this_property": ["Our DFT code, HSE06 single point with band energies (52 atoms, 12 k-points, bands at 6 k-points): 8.7 min on 16 vCPUs (AMD EPYC).", "Our DFT code, r²SCAN+rVV10 single point with independent-particle optics (52 atoms, 32 k-points, 16-point k-mesh for the optics, 320 bands, k·p interpolation between the k-points): 65 s on 16 vCPUs (AMD EPYC).", "Our DFT code, r²SCAN+rVV10 single point with independent-particle optics (52 atoms, 32 k-points, 1 k-point for the optics, 104 empty bands): 39 s on 16 vCPUs (AMD EPYC).", "Together these used 2.8 vCPU-hours."]}}